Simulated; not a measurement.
{"formula": "Hf3Co2", "space_group": "C2/m", "property": "electric field gradients and quadrupole couplings", "method": {"name": "r²SCAN", "program": "dft", "known_error": "In our tests on 74 crystals, none a known magnet or with a U, 83 quadrupole couplings lay typically 10% from the measured ones, but small ones can be far off, and in four salts with nearly degenerate d orbitals Fe's Mössbauer splittings were mostly 1.6 to 3 times too large."}, "notes": ["The gradients are for atoms at rest. Vzz is the tensor's principal value of largest size. A coupling is the size of eQVzz/h, for the isotope's tabulated quadrupole moment Q (Stone, IAEA, INDC(NDS)-0833, 2021). A site's number counts its element's sites in the structure's order.", "Spin–orbit coupling is left out, which can move the gradients at and beside Hf. In our tests it moved some heavy elements' by next to nothing, and Bi's in Bi₂Se₃ by over half.", "The gradients are those of the magnetic state, whose order, uneven filling of the orbitals or slight distortion can give a site a gradient or an asymmetry that the structure's symmetry forbids. Where it makes a site's atoms differ, the largest is given. An NQR line leaves out the hyperfine field of that order, which would split it.", "The remaining notes are on the crystal's structure and ground state.", "r²SCAN puts the magnetic metals Cr, Fe and Co too low in energy beside many of their compounds, so one that has been made can seem unstable, most of all where that element is among its competing phases.", "r²SCAN can give a metal moments that are too large, or that the real one lacks, and can choose the wrong order."], "caution": "Some of these results are doubtful; see the notes after them.", "structure": {"cell": {"a": 12.753, "b": 3.178, "c": 8.848, "beta": 106.07}, "sites": [["Hf", "4i", 0.092, 0, 0.1643], ["Hf", "4i", 0.3503, 0, 0.1208], ["Hf", "4i", 0.3661, 0, 0.502], ["Co", "4i", 0.0309, 0, 0.6569], ["Co", "4i", 0.2498, 0, 0.73]], "relaxed_in": "r²SCAN", "starting_structure": "a calculated one, made by putting other elements into a structure from the Materials Project or the Crystallography Open Database and relaxing it with the learned potential PET-OMat"}, "values": {"sites": {"Hf1": {"Vzz_1e21_V_per_m2": -8.95, "asymmetry": 0.01, "isotope": "177Hf", "quadrupole_coupling_size_MHz": 729, "highest_NQR_line_MHz": 156}, "Hf2": {"Vzz_1e21_V_per_m2": -6.33, "asymmetry": 0.79, "isotope": "177Hf", "quadrupole_coupling_size_MHz": 516, "highest_NQR_line_MHz": 103}, "Hf3": {"Vzz_1e21_V_per_m2": -5.49, "asymmetry": 0.65, "isotope": "177Hf", "quadrupole_coupling_size_MHz": 447, "highest_NQR_line_MHz": 91.6}, "Co1": {"Vzz_1e21_V_per_m2": 4.58, "asymmetry": 0.58, "Vzz_axis": "along b", "isotope": "59Co", "quadrupole_coupling_size_MHz": 46.5, "highest_NQR_line_MHz": 9.61}, "Co2": {"Vzz_1e21_V_per_m2": 7.4, "asymmetry": 0.06, "Vzz_axis": "along b", "isotope": "59Co", "quadrupole_coupling_size_MHz": 75.1, "highest_NQR_line_MHz": 16.1}}}, "ground_state": {"method": "r²SCAN", "program": "dft", "energy_above_hull_meV_per_atom": 95, "magnetic_order": "ferrimagnetic"}, "notes_on_the_results": {"notes": ["By Löwdin's projections, Co1's d orbitals hold 7.88 electrons, and dxy + dx²−y² − (dxz + dyz)/2 − dz² is +0.05, with z along the axis of Vzz; Co2's d orbitals hold 7.88 electrons, and dxy + dx²−y² − (dxz + dyz)/2 − dz² is +0.06, with z along the axis of Vzz. These counts move charge from anions to cations, so they compare only between sites with like neighbours, and to about 0.03 electron. A positive imbalance makes Vzz more positive, but uneven p orbitals, which aren't counted, often outweigh it.", "At Hf1, Hf2 and Hf3, a coarser mesh of k-points may change the gradient by up to a quarter, or by 0.04 × 10²¹ V/m² where it is small."]}, "run_times": {"this_property": ["r²SCAN single point with electric field gradients, 2 runs (10 atoms, spin-polarised): 3.2 min (1,152 k-points) and 6.8 min (2,704 k-points) on 16 vCPUs (AMD EPYC).", "r²SCAN single point (10 atoms, 640 k-points, spin-polarised): 2.2 min on 16 vCPUs (AMD EPYC).", "Together these used 3.3 vCPU-hours."]}}